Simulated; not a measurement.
{"material": "A free film of antipolar orthorhombic (Pbca) HfO2 with (001) faces, 5 layers of cations thick, at its crystal's own lattice, bare", "series": ["A free film of HfO2 with faces that come from the fluorite cube's {100}, 5 layers of cations thick, at its crystal's own lattice, bare. What changes is the phase and its face.", "A free film of antipolar orthorhombic (Pbca) HfO2 with (001) faces, at its crystal's own lattice, bare. What changes is the thickness.", "A free film of a compound in the phase antipolar orthorhombic (Pbca) with (001) faces, 5 layers of cations thick, at its crystal's own lattice, bare. What changes is the compound."], "method": "Plane-wave PAW DFT in VASP 6.6.1, with static nuclei and a 600 eV cutoff, on a neutral periodic film of Hf20O40 with 14 Å of vacuum and a dipole correction. It was cut from the crystal's r²SCAN+rVV10 structure (indexed on a cell of 9.976, 5.215 and 5.042 Å at 90.0°, 90.0° and 90.0°), with a face of 5.215 × 9.976 Å at 90.0°. Energies are on a 2×1 k-mesh that is shifted off Γ. Levels are on a 2×2 one with Γ, which can miss a band's edge, and so are HSE06's energies, as differences from r²SCAN+rVV10's. One-shot HSE06 is HSE06's energy and levels on r²SCAN+rVV10's orbitals, without self-consistency. There is no vibrational energy, substrate or electrode. The learned potential PET-MAD, with an electrostatic term of ours, relaxed 2132 arrangements of a face on 6 cuts of the crystal, with the inside held, and then 89 whole films. It also relaxed 10 starts made from the forms that like films take at another thickness or strain, in a smaller cell or in a like compound. With steps from PET-MAD, r²SCAN+rVV10 relaxed 5 structures, and this is the lowest that keeps the phase. The others ended +0.01, +0.12, +0.24 and -1.18 eV from it. No larger cell was searched, and no other phase unless this film or a like one fell into it. Every atom was free, with no symmetry. The other functionals' values are single points on that structure and on its crystal's. By our own marks, a film keeps its phase if at most a twentieth of its middle layers' bonds break, as few are new, and as vectors they lie within 0.35 Å of the crystal's on average. A bond that moves by over 1.2 Å counts as broken.", "known_errors": ["r²SCAN+rVV10's bare surface energies, as means over Wulff shapes, against 17 measured on oxides, nearly all by calorimetry on powders: 28% off on average (our mark is 25%), and 7 are too large in size; the changes between them are 79% off (mark 50%), and 37 of 49 go the right way. This missed our marks. The measurements disagree too: monoclinic ZrO2 has 3.45 J/m² by its heat of solution (Radha et al., 2009), and 1.93 by that of adsorbing water (Drazin and Castro, 2015).", "r²SCAN+rVV10's shifts of the outer atoms, against 18 from diffraction on TiO2, Al2O3, MgO and ZnO: 64% off on average (our mark is 40%), and 12 are too large in size; 16 of 18 have the right sign. This missed our marks.", "The crystals' ionisation energies in HSE06, one-shot or self-consistent, against 9 from photoemission on oxides and GaN: 7% off on average (our mark is 10%), and 3 are too large in size; the changes between them are 71% off (mark 50%), and 24 of 27 go the right way. This missed our marks.", "A search with twice the effort, from another seed, found a lower form, by over 0.02 J/m², in 0 of 40 bare films that keep their phase. The largest gain was 0.00 J/m², or 0% of their mean surface energy.", "The records give the forms so found, but a film with no such start may have missed as much.", "In PBEsol, Quantum ESPRESSO's energies for each area differ from VASP's by 1.1% on average, in 82 of our bare films.", "On average over the 348 of our bare HfO2 films that had both, one-shot HSE06 differs from self-consistent HSE06 by 0.3% in the energy for each area, +0.05 eV (+0.6%) in the ionisation energy and +0.13 eV (+2.5%) in the gap.", "Another code, our DFT code, with its own PAW files, puts the polar, antipolar and tetragonal crystals' r²SCAN+rVV10 energies over the monoclinic's within 2.1 meV per cation of VASP's, and within 3.5%."], "doubts": ["It was cut through a plane of cations, which left at least one face grooved or stepped, with its outer plane only partly filled. Its layers here are equal groups of cations in order of their heights as cut, and one may span two planes.", "Some of these results are doubtful; see the notes after them."], "thickness_at_the_crystal's_density_nm": 1.26, "r²SCAN+rVV10_phase": "Of the 72 bonds that its middle has as cut, it has broken 0, and it has made 0 new. As vectors they lie 0.09 Å from the crystal's. The coordination there is 6.7. So it keeps its phase. It is only metastable, as another film that was found lies 1.18 eV a cell (59 meV per cation) lower in r²SCAN+rVV10, at the same lattice. Of the 56 bonds that that one's middle has as cut, it has broken 12, and it has made 4 new. As vectors they lie 0.62 Å from the crystal's. The coordination there is 6.6. So it has left its phase, as it was cut. Of the compound's crystals that we calculated, each turned and strained to fit, the nearest to its middle is monoclinic (P2₁/c), with the atoms a root-mean-square 0.25 Å off, and the next is tetragonal (P4₂/nmc), at 0.34 Å. That is no close fit.", "energies": {"about": "The film's energy over that of its crystal, for the area of its two faces, so it's their mean.", "surface_energy_J_per_m2": {"r²SCAN+rVV10": 2.212, "r²SCAN": 1.929, "PBEsol": 1.774, "LDA": 2.019, "one-shot HSE06": 1.76, "spread_as_percent_of_the_main_value": 20}, "the_compound's_usual_phase": "monoclinic (P2₁/c)", "the_film's_energy_over_that_phase's_crystal_meV_per_cation": {"r²SCAN+rVV10": 742.4, "r²SCAN": 670.5, "PBEsol": 618.5, "LDA": 684.6, "one-shot HSE06": 628.4}, "its_own_crystal's_part_of_that_meV_per_cation": {"r²SCAN+rVV10": 24.0, "r²SCAN": 44.1, "PBEsol": 42.3, "LDA": 28.9, "one-shot HSE06": 56.9}}, "r²SCAN+rVV10_stress": {"about": "The film's stress beyond its crystal's, as the mean of its two faces. It's positive where a face would shrink, and x is along the cell's first axis.", "surface_stress_N_per_m": {"xx": -1.15, "yy": 1.4, "xy": -0.01}}, "levels_eV": {"the_top's_vacuum_over_the_bottom's": {"r²SCAN+rVV10": 0.0, "r²SCAN": 0.0, "PBEsol": 0.0, "LDA": 0.0}, "about_the_edges": "Against the vacuum beside each face. The film's own edges are its last filled and first empty levels, wherever in the film they lie. The crystal's edges are those of the bulk, placed by the mean potential at the middle layers' cations, so they leave out surface states and confinement.", "the_film's_own_edges": {"r²SCAN+rVV10": {"top": {"ionisation_energy": 7.08, "electron_affinity": 3.07}, "bottom": {"ionisation_energy": 7.08, "electron_affinity": 3.07}, "gap": 4.01}, "one-shot HSE06": {"top": {"ionisation_energy": 7.84, "electron_affinity": 2.63}, "bottom": {"ionisation_energy": 7.83, "electron_affinity": 2.63}, "gap": 5.2}}, "the_crystal's_edges": {"r²SCAN+rVV10": {"top": {"ionisation_energy": 7.86, "electron_affinity": 2.93}, "bottom": {"ionisation_energy": 7.85, "electron_affinity": 2.93}, "gap": 4.92}, "one-shot HSE06": {"top": {"ionisation_energy": 8.61, "electron_affinity": 2.43}, "bottom": {"ionisation_energy": 8.61, "electron_affinity": 2.43}, "gap": 6.18}}}, "r²SCAN+rVV10_structure": {"about": "Coordinations are Hoppe's effective ones, with their weighted bond lengths. An anion's charge is Bader's, with its hydrogens'. A face's anions are those down to 1.2 Å under its outer layer of cations.", "space_group_within_0.05_A": "P2_1/c", "its_cut_leaves_two_like_faces": true, "the_crystal": {"coordination": 6.9, "bond_A": 2.132, "bader_charge_e": 2.66, "anions": ["8 O on 3 cations at 2.10 Å, -1.32 e", "8 O on 4 cations at 2.17 Å, -1.34 e"]}, "layers_of_cations_from_the_top": {"coordination": [5.6, 6.7, 6.7, 6.7, 5.6], "bond_A": [2.077, 2.129, 2.133, 2.129, 2.077], "bader_charge_e": [2.59, 2.64, 2.66, 2.64, 2.59]}, "each_face's_anions_and_any_foreign_ones_inside": {"top": ["2 O on 2 cations at 1.97 Å, -1.22 e", "4 O on 3 cations at 2.11 Å, -1.30 e", "2 O on 4 cations at 2.18 Å, -1.33 e"], "bottom": ["2 O on 2 cations at 1.97 Å, -1.22 e", "4 O on 3 cations at 2.11 Å, -1.30 e", "2 O on 4 cations at 2.18 Å, -1.33 e"]}, "cell_A": [[5.215, 0.0, 0.0], [0.0, 9.976, 0.0], [0.0, 0.0, 27.7]], "fractional_positions": {"O": "0.2114 0.7045 0.7480; 0.7113 0.7950 0.7480; 0.2757 0.9974 0.6847; 0.7757 0.5021 0.6847; 0.7961 0.0134 0.6813; 0.2961 0.4862 0.6813; 0.3128 0.7443 0.6592; 0.8128 0.7552 0.6592; 0.3928 0.2076 0.6175; 0.8927 0.2919 0.6174; 0.2404 0.9766 0.5912; 0.7404 0.5230 0.5912; 0.7677 0.0254 0.5898; 0.2677 0.4742 0.5898; 0.1222 0.7051 0.5667; 0.6221 0.7945 0.5667; 0.6274 0.2904 0.5246; 0.1275 0.2092 0.5246; 0.2625 0.9762 0.5006; 0.7625 0.5233 0.5006; 0.2396 0.4762 0.4994; 0.7396 0.0234 0.4994; 0.8747 0.7904 0.4754; 0.3747 0.7092 0.4753; 0.3800 0.2050 0.4333; 0.8799 0.2945 0.4333; 0.7344 0.5253 0.4101; 0.2344 0.9742 0.4101; 0.7617 0.0229 0.4088; 0.2617 0.4766 0.4088; 0.1093 0.7076 0.3826; 0.6093 0.7920 0.3825; 0.1892 0.2443 0.3408; 0.6892 0.2552 0.3408; 0.7060 0.5134 0.3187; 0.2060 0.9861 0.3187; 0.2265 0.4974 0.3153; 0.7265 0.0022 0.3153; 0.2911 0.2044 0.2520; 0.7911 0.2951 0.2520", "Hf": "0.0274 0.8470 0.7134; 0.5274 0.6525 0.7134; 0.5405 0.9101 0.6392; 0.0405 0.5895 0.6392; 0.0431 0.1095 0.6362; 0.5432 0.3901 0.6362; 0.4684 0.1144 0.5462; 0.9684 0.3852 0.5462; 0.4655 0.6207 0.5441; 0.9655 0.8788 0.5441; 0.5365 0.3789 0.4559; 0.0366 0.1207 0.4559; 0.5337 0.8852 0.4538; 0.0337 0.6144 0.4538; 0.4590 0.6095 0.3638; 0.9590 0.8900 0.3638; 0.9617 0.4100 0.3608; 0.4617 0.0894 0.3607; 0.4749 0.3470 0.2866; 0.9749 0.1525 0.2866"}}, "notes_on_the_results": {"doubts": ["Any faces with which it leaves its phase are passed over, so its faces needn't be those that it has at other thicknesses.", "No barrier towards the lower film was calculated, so this one may only rest on a shoulder on the way there."]}, "run_times": ["a crystal's r²SCAN+rVV10 relaxation in VASP, with steps from PET-MAD, 3 runs (12 to 24 atoms): 415 to 482 s each on 16 vCPUs (AMD EPYC).", "a search of the faces with the learned potential PET-MAD, 6 runs (60 atoms): 327 to 632 s each on 16 vCPUs (AMD EPYC, Intel Xeon).", "a film's r²SCAN+rVV10 relaxation in VASP, with steps from PET-MAD, 5 runs (60 atoms): 639 to 871 s each on 16 vCPUs (AMD EPYC).", "relaxations with the learned potential PET-MAD, 3 runs (60 atoms): 46 to 67 s each on 8 vCPUs (AMD EPYC, Intel Xeon).", "a film's single points in VASP, in r²SCAN+rVV10, r²SCAN, PBEsol and the LDA, with Bader's charges by critic2 (60 atoms): 1,564 s on 16 vCPUs (Intel Xeon).", "a film's one-shot HSE06 single point in VASP, after one in r²SCAN+rVV10 (60 atoms): 698 s on 32 vCPUs (AMD EPYC).", "a crystal's single points in VASP, in r²SCAN+rVV10, r²SCAN, PBEsol and the LDA, with Bader's charges by critic2 (24 atoms): 298 s on 8 vCPUs (AMD EPYC).", "a crystal's one-shot HSE06 single point in VASP, after one in r²SCAN+rVV10, 2 runs (24 atoms): 238 to 265 s each on 16 vCPUs (AMD EPYC, Intel Xeon).", "a crystal's single points in VASP, in r²SCAN+rVV10, r²SCAN, PBEsol and the LDA, with Bader's charges by critic2, 2 runs (12 to 24 atoms): 176 to 325 s each on 16 vCPUs (AMD EPYC).", "a crystal's one-shot HSE06 single point in VASP, after one in r²SCAN+rVV10 (12 atoms): 135 s on 8 vCPUs (AMD EPYC).", "a crystal's r²SCAN+rVV10 relaxation in VASP, with steps from PET-MAD, 6 runs (12 atoms): 264 to 519 s each on 8 vCPUs (AMD EPYC)."]}